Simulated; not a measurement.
{"formula": "AgCuIn2S4", "space_group": "I-42m", "property": "point defect", "of": {"defect": "Ho on Ag's site"}, "method": {"name": "DD-RSH-CAM supercell at one k-point, with the atoms held where r²SCAN left them after a search in PBEsol, and corrected for its size, with the 4f electrons of Ho held in the core, as many as Ho³⁺ has", "program": "VASP 6.6.1, with our DFT code for the band gap and the permittivities, and pydefect 0.10.1 for the correction", "known_error": "This sort of defect wasn't checked systematically, but donors' levels deeper than 0.1 eV were 0.4 eV from measured ones on average, and anion vacancies' 0.2 eV; any level at which the 4f shell of Ho gains or loses an electron is missing, and so is any charge that needs one."}, "notes": ["Those differ slightly, which adds to the error of any difference between the runs, and can by itself fail a check.", "Only the nearest neighbours are listed, so longer bonds may be left out.", "A shallow level's depth isn't the hybrid's own, since the model takes its mass and permittivity from the study in r²SCAN.", "The remaining notes are on the crystal's structure and ground state.", "r²SCAN puts Cu's and Ag's filled d levels too high, so such a compound's gap is typically 0.6 to 1.1 eV too narrow, and can close."], "caution": "Some of these results are doubtful; see the notes after them.", "structure": {"cell": {"a": 5.681, "c": 11.296}, "sites": [["Ag", "2a", 0, 0, 0], ["Cu", "2b", 0, 0, 0.5], ["In", "4d", 0, 0.5, 0.25], ["S", "8i", 0.2316, 0.2316, 0.3803]], "relaxed_in": "r²SCAN", "starting_structure": "a calculated one from the Alexandria database"}, "values": {"host_band_gap_eV": 1.5, "stable_charges": [2, 1, 0], "further_charges_may_be_stable": true, "transition_levels": [{"charges": "+2/+1", "above_valence_band_eV": 1.45, "below_conduction_band_eV": 0.06, "kind": "shallow donor"}, {"charges": "+1/0", "above_valence_band_eV": 1.49, "below_conduction_band_eV": 0.01, "kind": "shallow donor"}]}, "ground_state": {"method": "r²SCAN", "program": "our DFT code", "energy_above_hull_meV_per_atom": 6, "magnetic_order": "none"}, "notes_on_the_results": {"notes": ["Charges from +2 to 0 were calculated, in a supercell of 48 atoms whose images lie 10.6 Å apart. There, at one mean-value k-point, away from Γ, VASP relaxed ten defect structures with PBEsol, and then, with r²SCAN, the best at each charge that the defect held. A relaxation stops, often at its first step in the second functional, once it is predicted to gain under 4 meV more in the first or 8 meV in the second, and that gain is counted. One that runs out of steps may have up to 50 meV left. The size correction (after Kumagai and Oba) uses a static permittivity of 9.9 to 11.2 by axis, from our DFT code's perturbation theory with r²SCAN. That functional gives this crystal a direct gap of only 0.31 eV, so the permittivity is a rough one, from a coarse k-mesh that avoids the points of high symmetry.", "VASP then ran DD-RSH-CAM on two of the defect's structures and on the perfect cell, with the atoms held. Those are the states that were stable in r²SCAN or might become so, and the hybrid hasn't tested any other charge. The valence-band top is the perfect cell's highest level, moved by r²SCAN's step from its k-point to the true top, and the gap of 1.5 eV is DD-RSH-CAM's by our DFT code. DD-RSH-CAM's share of exact exchange falls from 100% at short range to 12% at long range, which is the inverse of the crystal's electronic permittivity, and is half way between at 0.4 Å. In our tests DD-RSH-CAM gives Cu₂O its measured gap, but makes those of CuCl, CuBr and CuI 0.5 to 0.8 eV too wide.", "As the Fermi level rises through the gap, the defect's charge goes from +2 to +1, then 0. (+2/+1) is shallow: no deeper state of its electron was found, and a hydrogen-like model with a calculated band mass of 0.12 free-electron masses binds it by roughly 0.058 eV. (+1/0) is shallow: no deeper state of its electron was found, and a hydrogen-like model with a calculated band mass of 0.12 free-electron masses binds it by roughly 0.014 eV. No negative state was found to be stable in the gap.", "Counting from the valence-band top, the study from r²SCAN's energies, in HSE06's gap of 1.1 eV, has (+2/+1) shallow, about 0.058 eV from the conduction-band bottom by a hydrogen-like model; (+1/0) shallow, about 0.014 eV from the conduction-band bottom by a hydrogen-like model.", "At a charge of +2, it has 4 S at 2.61 Å, where Ag had 4 S at 2.55 Å.", "The 4f electrons of Ho are held in the core, so any band edge, level or trapping that they would bring is left out. No run was made at a negative charge, since the search stops where PBEsol shows no level of the defect's own for more electrons, so such a state isn't ruled out."]}, "run_times": {"this_property": ["Our DFT code, r²SCAN DFPT permittivity and Born charges with their ground state (8 atoms, 200 k-points, 10×10×10 k-mesh for the density and further k-points of its own for the field's response): 76 s on 16 vCPUs (AMD EPYC).", "Our DFT code, RPA@r²SCAN dielectric matrix at one q-point with its ground state (8 atoms, 4 k-points, 760 empty bands, 150 eV screening cutoff): 14 s on 16 vCPUs (AMD EPYC).", "Our DFT code, DD-RSH-CAM single point (8 atoms, 75 k-points): 53 s on 16 vCPUs (AMD EPYC).", "Our DFT code, r²SCAN single point (8 atoms, 75 k-points): 7 s on 4 vCPUs (AMD EPYC).", "Our DFT code, HSE06 single point (8 atoms, 75 k-points): 29 s on 16 vCPUs (AMD EPYC).", "Our DFT code, r²SCAN single point with band energies (8 atoms, 5×5×5 k-mesh, bands at 4 k-points): 8 s on 4 vCPUs (AMD EPYC).", "Our DFT code, r²SCAN DFPT permittivity and Born charges with their ground state (8 atoms, 75 k-points): 9.4 min on 4 vCPUs (AMD EPYC).", "Our DFT code, r²SCAN DFPT Γ-point phonons with their ground state (8 atoms, 75 k-points): 7.6 min on 16 vCPUs (AMD EPYC).", "pydefect, finite-size charge corrections, 10 runs: 2 to 3 s each on 4 vCPUs, summing to 21 s.", "Its runs, timed or not, include those on the perfect crystal, and the semilocal search for the defect's structures."]}}